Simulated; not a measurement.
{"formula": "SrTi(AsO4)2", "space_group": "C2/m", "property": "phonon spectrum", "method": {"name": "harmonic phonons by finite displacements in r²SCAN", "program": "Our DFT code for the forces and phonopy 4.13 for the interpolation, with our own scripts for the force constants and sums", "known_error": "In our tests of r²SCAN, 11 of 136 crystals with a measured structure had an imaginary mode, and in 7 crystals whose lowest mode was at 20i to 73i cm⁻¹, VASP's lay within 9 cm⁻¹ of it."}, "notes": ["The force constants are from frozen waves at 6 distinct wavevectors, on a superlattice that is at least 9 Å across.", "The LO–TO splitting is from Born charges and ε∞ found by perturbation theory in our DFT code with r²SCAN.", "The optical frequencies at Γ are without the shift of the longitudinal modes.", "The zone's boundary is listed only where a wave doubles the cell.", "The dispersion's lines are in the reciprocal axes of the conventional cell, and run from Γ up to the wave that doubles the primitive cell. A point with * is interpolated, which is least sure for the lowest branches, and can make a real mode imaginary. At ζ = 0 the longitudinal modes have their shift for that direction. On a superlattice under 10 Å across, a low mode with * can be off by half or more, as one was in our test of HfVGe.", "A negative frequency is an imaginary one.", "Wavevectors q are in the reciprocal axes of the conventional cell.", "The remaining notes are on the crystal's structure and ground state.", "The gap in r²SCAN is typically 20 to 30% too narrow, by our tests."], "caution": "Some of these results are doubtful; see the notes after them.", "values": {"has_imaginary_modes": true, "most_imaginary_frequency_cm-1": -62, "most_imaginary_at": "q = (0, 0, 1/2)", "highest_frequency_cm-1": 972, "optical_frequencies_at_gamma_cm-1": [-32, 99, 126, 128, 132, 143, 165, 187, 204, 215, 252, 253, 266, 310, 327, 335, 342, 380, 388, 392, 409, 439, 441, 502, 521, 730, 761, 772, 795, 858, 895, 901, 944], "highest_longitudinal_frequency_at_gamma_cm-1": 959, "frequencies_at_zone_boundary_cm-1": {"q = (0, 0, 1/2)": [-62, 54, 69, 80, 83, 96, 118, 148, 164, 174, 191, 207, 231, 233, 261, 272, 293, 334, 343, 349, 379, 387, 391, 407, 440, 464, 520, 557, 731, 761, 772, 794, 894, 903, 941, 946], "q = (1, 0, 1/2)": [-58, 76, 85, 112, 118, 120, 127, 140, 144, 180, 198, 198, 226, 256, 263, 266, 266, 296, 319, 355, 365, 414, 416, 424, 449, 465, 494, 568, 731, 759, 775, 862, 874, 897, 903, 955], "q = (1/2, 1/2, 0)": [-27, 61, 79, 104, 112, 124, 141, 146, 174, 175, 223, 225, 237, 241, 258, 272, 280, 310, 316, 346, 369, 384, 386, 443, 465, 479, 485, 535, 751, 779, 785, 857, 876, 898, 899, 954], "q = (1, 0, 0)": [-21, 51, 68, 99, 102, 118, 130, 151, 153, 180, 188, 195, 233, 255, 268, 270, 281, 289, 315, 360, 362, 412, 414, 435, 439, 452, 511, 563, 731, 760, 774, 870, 870, 891, 904, 961], "q = (1/2, 1/2, 1/2)": [62, 66, 76, 94, 120, 132, 138, 152, 171, 176, 206, 218, 238, 246, 262, 271, 281, 306, 319, 347, 370, 382, 385, 448, 456, 473, 497, 533, 751, 782, 785, 858, 863, 890, 908, 954]}, "dispersion_cm-1": {"(ζ, 0, 0)": {"ζ = 0": [-32, 0, 0, 0, 100, 126, 128, 132, 144, 165, 187, 207, 215, 253, 266, 310, 315, 331, 342, 370, 380, 388, 392, 409, 439, 476, 521, 532, 731, 761, 795, 846, 877, 901, 944, 954], "ζ = 1/2*": [-10, 53, 55, 68, 102, 104, 126, 145, 150, 165, 180, 224, 234, 243, 264, 268, 293, 325, 329, 338, 394, 396, 413, 416, 449, 462, 499, 563, 731, 760, 780, 859, 877, 895, 913, 971], "ζ = 1": [-21, 51, 68, 99, 102, 118, 130, 151, 153, 180, 188, 195, 233, 255, 268, 270, 281, 289, 315, 360, 362, 412, 414, 435, 439, 452, 511, 563, 731, 760, 774, 870, 870, 891, 904, 961]}, "(0, ζ, 0)": {"ζ = 0": [0, 0, 0, 52, 99, 126, 128, 139, 143, 165, 187, 204, 215, 252, 253, 310, 327, 335, 342, 380, 388, 392, 398, 409, 441, 463, 502, 521, 761, 772, 795, 858, 890, 895, 901, 944], "ζ = 1/2*": [-18, 56, 98, 108, 118, 125, 144, 155, 167, 186, 203, 228, 231, 243, 257, 279, 293, 311, 324, 349, 360, 365, 391, 449, 464, 466, 502, 525, 762, 775, 783, 851, 884, 891, 902, 947], "ζ = 2/3*": [-48, 43, 98, 115, 118, 131, 140, 152, 180, 191, 196, 198, 231, 243, 251, 284, 297, 304, 316, 347, 362, 373, 400, 444, 450, 475, 503, 543, 749, 772, 779, 856, 877, 896, 898, 951], "ζ = 1": [-21, 51, 68, 99, 102, 118, 130, 151, 153, 180, 188, 195, 233, 255, 268, 270, 281, 289, 315, 360, 362, 412, 414, 435, 439, 452, 511, 563, 731, 760, 774, 870, 870, 891, 904, 961]}, "(0, 0, ζ)": {"ζ = 0": [-32, 0, 0, 0, 99, 126, 128, 132, 165, 171, 187, 213, 215, 252, 253, 266, 310, 329, 342, 351, 380, 388, 392, 409, 439, 462, 521, 556, 731, 761, 772, 795, 894, 901, 943, 944], "ζ = 1/4*": [-50, 34, 42, 55, 92, 114, 125, 141, 165, 173, 187, 213, 220, 245, 254, 270, 302, 332, 342, 350, 379, 388, 391, 408, 439, 463, 520, 556, 731, 761, 772, 795, 894, 902, 942, 945], "ζ = 1/2": [-62, 54, 69, 80, 83, 96, 118, 148, 164, 174, 191, 207, 231, 233, 261, 272, 293, 334, 343, 349, 379, 387, 391, 407, 440, 464, 520, 557, 731, 761, 772, 794, 894, 903, 941, 946]}}, "density_of_states": {"bin_width_cm-1": 50, "percent_of_modes": [2, 7, 11, 9, 9, 8, 7, 8, 6, 5, 3, 1, 0, 0, 2, 7, 1, 7, 4, 2], "percent_imaginary": 1.4}, "mean_frequency_cm-1": null, "zero_point_energy_meV_per_atom": null, "vibrational_entropy_J_per_K_mol_atoms": null, "isochoric_heat_capacity_J_per_K_mol_atoms": null}, "structure": {"cell": {"a": 8.223, "b": 5.46, "c": 7.42, "beta": 93.28}, "sites": [["Sr", "2a", 0, 0, 0], ["Ti", "2c", 0, 0, 0.5], ["As", "4i", 0.3685, 0, 0.7166], ["O", "4i", 0.2293, 0, 0.5412], ["O", "4i", 0.3012, 0, 0.9222], ["O", "8j", 0.0136, 0.2463, 0.3058]], "relaxed_in": "r²SCAN", "starting_structure": "a calculated one, made by putting other elements into a structure from the Materials Project or the Crystallography Open Database and relaxing it with the learned potential PET-OMat"}, "ground_state": {"method": "r²SCAN", "program": "our DFT code", "energy_above_hull_meV_per_atom": 14, "magnetic_order": "none"}, "notes_on_the_results": {"notes": ["There are imaginary modes at 5 of the 6 wavevectors that were calculated. The lowest calculated mode is 62i cm⁻¹ at q = (0, 0, 1/2). It has 51% of its kinetic energy on O and 49% on Sr, and moves the atoms mostly along b. O moves furthest. So the crystal would distort at 0 K, unless zero-point motion prevents it. Heat can make such a structure stable, which harmonic phonons can't show.", "The sums over the modes don't count as values, since they need every mode to be real. With every imaginary mode, which is 1.4% of all, taken as a real one of the same size, the sums over the zone give a mean frequency of 393 cm⁻¹, a zero-point energy of 73.1 meV per atom, and at 298 K an entropy of 20.7 and a heat capacity of 18.2 J/(K·mol of atoms). The lowest gap in the spectrum runs from 569 to 730 cm⁻¹."]}, "run_times": {"this_property": ["Our DFT code, r²SCAN single point, 27 runs (12 atoms, 128 k-points): 16 to 26 s each on 4 vCPUs (AMD EPYC), summing to 10 min.", "Our DFT code, r²SCAN single point, 74 runs (24 atoms, 64 k-points): 10 to 27 s each on 16 vCPUs (AMD EPYC), summing to 19 min.", "Our DFT code, r²SCAN DFPT permittivity and Born charges with their ground state (12 atoms, 96 k-points, further k-points of its own for the field's response): 14 s on 16 vCPUs (AMD EPYC).", "phonopy, phonon spectrum and thermal properties from given force constants (12 atoms): 5 s on 4 vCPUs (AMD EPYC).", "phonopy, phonon density of states from given force constants (12 atoms): 2 s on 4 vCPUs (AMD EPYC).", "phonopy, phonon dispersion from given force constants (12 atoms): 2 s on 4 vCPUs (AMD EPYC).", "Together these used 5.9 vCPU-hours."]}}